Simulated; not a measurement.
{"formula": "CuMnGaSe3", "space_group": "Cm", "property": "electric field gradients and quadrupole couplings", "method": {"name": "r²SCAN", "program": "dft", "known_error": "In our tests on 74 crystals, none a known magnet or with a U, 83 quadrupole couplings lay typically 10% from the measured ones, but small ones can be far off, and in four salts with nearly degenerate d orbitals Fe's Mössbauer splittings were mostly 1.6 to 3 times too large."}, "notes": ["The gradients are for atoms at rest. Vzz is the tensor's principal value of largest size. A coupling is the size of eQVzz/h, for the isotope's tabulated quadrupole moment Q (Stone, IAEA, INDC(NDS)-0833, 2021). A site's number counts its element's sites in the structure's order.", "The gradients are those of the magnetic state, whose order, uneven filling of the orbitals or slight distortion can give a site a gradient or an asymmetry that the structure's symmetry forbids. Where it makes a site's atoms differ, the largest is given. An NQR line leaves out the hyperfine field of that order, which would split it.", "The remaining notes are on the crystal's structure and ground state.", "r²SCAN can choose the wrong magnetic order, or give one to a crystal that really has none."], "caution": "Some of these results are doubtful; see the notes after them.", "structure": {"cell": {"a": 13.312, "b": 3.984, "c": 5.724, "beta": 115.42}, "sites": [["Cu", "2a", 0, 0, 0], ["Mn", "2a", 0.3331, 0, 0.3249], ["Ga", "2a", 0.6611, 0, 0.6381], ["Se", "2a", 0.1585, 0, 0.8938], ["Se", "2a", 0.5013, 0, 0.2332], ["Se", "2a", 0.8334, 0, 0.5933]], "relaxed_in": "r²SCAN", "starting_structure": "a calculated one, made by putting other elements into a structure from the Materials Project or the Crystallography Open Database and relaxing it with the learned potential PET-OMat"}, "values": {"sites": {"Cu": {"Vzz_1e21_V_per_m2": 2.13, "asymmetry": 0.46, "Vzz_axis": "at 88° to its shortest bond (to Se)", "isotope": "63Cu", "quadrupole_coupling_size_MHz": 11.3, "highest_NQR_line_MHz": 5.87}, "Mn": {"Vzz_1e21_V_per_m2": -1.34, "asymmetry": 0.45, "isotope": "55Mn", "quadrupole_coupling_size_MHz": 10.7, "highest_NQR_line_MHz": 3.1}, "Ga": {"Vzz_1e21_V_per_m2": -3.86, "asymmetry": 0.38, "isotope": "69Ga", "quadrupole_coupling_size_MHz": 15.9, "highest_NQR_line_MHz": 8.16}, "Se1": {"Vzz_1e21_V_per_m2": -16.6, "asymmetry": 0.82}, "Se2": {"Vzz_1e21_V_per_m2": 18.9, "asymmetry": 0.09}, "Se3": {"Vzz_1e21_V_per_m2": 16.2, "asymmetry": 0.16}}}, "ground_state": {"method": "r²SCAN", "program": "dft", "energy_above_hull_meV_per_atom": 22, "magnetic_order": "antiferromagnetic"}, "notes_on_the_results": {"notes": ["By Löwdin's projections, Cu's d orbitals hold 9.83 electrons, and dxy + dx²−y² − (dxz + dyz)/2 − dz² is +0.01, with z along the axis of Vzz. These counts move charge from anions to cations, so they compare only between sites with like neighbours, and to about 0.03 electron. A positive imbalance makes Vzz more positive, but uneven p orbitals, which aren't counted, often outweigh it.", "Where the asymmetry is near 1, Vzz's sign and axis say little.", "The remaining notes are on the crystal's structure and ground state.", "Without a U, the gap in r²SCAN of a compound with moments on an open d shell can be several times too narrow."]}, "run_times": {"this_property": ["r²SCAN single point with electric field gradients (12 atoms, 160 k-points, spin-polarised): 42 s on 16 vCPUs (AMD EPYC).", "r²SCAN single point (12 atoms, 160 k-points, spin-polarised): 58 s on 16 vCPUs (AMD EPYC).", "Together these used 27 vCPU-minutes."]}}